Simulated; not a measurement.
{"formula": "Ni(NO3)2·4H2O", "space_group": "P-1", "property": "orbital make-up of the electronic states", "method": {"name": "r²SCAN+U+rVV10 (U = 2.4 eV on Ni), with Löwdin's projections of the states", "program": "our DFT code", "known_error": "In our tests on eleven compounds of Cr to Ni, VASP's U, which acts on other orbitals than our DFT code's, gave the d states 1 to 9 points more of the valence edge, in one made the lowest empty state another band's, and moved the d states' centre up by up to 0.4 eV and the anion's p down by up to 0.6 in the five where those were compared, while another choice of orbitals often changes a share by 10 to 60% of itself."}, "notes": ["Our DFT code projects the states on free atoms' orbitals, made orthogonal by Löwdin's method, and our own script averages over energy, so counts and shares are approximate.", "A shell's centre is the mean energy of the middle 80% of its filled states, over all its element's atoms, and its marks are the means around their 10% and 90% points. Its count includes its share of the bonds, so a formally empty shell has one too.", "What a shell has below the lowest energy that is counted, as in the 2s bands of N, O and F, is left out, so its count can be short.", "Energies are from the valence-band top, and states are counted down to −12 eV. A shell may have gaps between its marks, so its centre is a mean and needn't be a level. Weight in a distant band can pull a mark far out, and the centre too.", "The U lowers the filled states of the shell that it acts on and raises the empty ones, so these figures depend on its size.", "The shares of the highest filled and the lowest empty state are means over any states that are degenerate with them. Those within 0.3 eV can differ, since a flatter band nearby can outweigh that state.", "The rest of the states lies in shells that aren't named, such as most elements' outer s, or in no orbital, as between the atoms. Most metals' empty p shells aren't projected on, so their neighbours' counts and shares take in part of that weight.", "The remaining notes are on the crystal's structure and ground state.", "In our tests on oxides of divalent Mn or Ni, the gap in r²SCAN with a U was mostly too narrow, by up to 1.8 eV.", "r²SCAN+U+rVV10 can choose the wrong magnetic order, or give one to a crystal that really has none."], "caution": "The crystal's structure or ground state is in some doubt; see the notes after the results.", "values": {"filled_shells": {"N 2p": {"electrons_per_atom": 1.8, "centre_eV": -7.92, "lower_mark_eV": -8.7, "upper_mark_eV": -7.0}, "H 1s": {"electrons_per_atom": 0.4, "centre_eV": -7.34, "lower_mark_eV": -8.9, "upper_mark_eV": -4.4}, "Ni 3d": {"electrons_per_atom": 8.2, "centre_eV": -2.26, "lower_mark_eV": -5.1, "upper_mark_eV": -0.9}, "O 2p": {"electrons_per_atom": 4.7, "centre_eV": -3.81, "lower_mark_eV": -8.2, "upper_mark_eV": -0.9}}, "shares_within_0.3_eV_of_the_valence_band_top_percent": {"O 2p": 86, "Ni 3d": 13, "the rest": 1}, "shares_within_0.3_eV_of_the_conduction_band_bottom_percent": {"O 2p": 56, "N 2p": 38, "H 1s": 2, "Ni 3d": 1, "the rest": 4}, "shares_of_the_highest_filled_state_percent": {"O 2p": 86, "Ni 3d": 13, "the rest": 1}, "shares_of_the_lowest_empty_state_percent": {"O 2p": 53, "N 2p": 38, "H 1s": 4, "the rest": 5}, "other_spins_edge_below_the_valence_band_top_eV": 0.3, "other_spins_edge_above_the_conduction_band_bottom_eV": 0.0, "top_and_bottom_have_opposite_spins": false}, "structure": {"cell": {"a": 5.404, "b": 7.4, "c": 9.986, "alpha": 67.76, "beta": 78.6, "gamma": 78.42}, "sites": [["N", "2i", 0.1697, 0.2797, 0.0994], ["N", "2i", 0.3472, 0.2039, 0.4109], ["H", "2i", 0.0552, 0.7054, 0.4555], ["H", "2i", 0.2625, 0.3084, 0.7545], ["H", "2i", 0.2262, 0.7249, 0.2178], ["H", "2i", 0.2451, 0.6219, 0.1021], ["H", "2i", 0.2405, 0.8602, 0.4106], ["H", "2i", 0.3038, 0.9401, 0.7716], ["H", "2i", 0.2126, 0.5273, 0.7508], ["H", "2i", 0.4562, 0.9734, 0.8736], ["Ni", "1a", 0, 0, 0], ["Ni", "1h", 0.5, 0.5, 0.5], ["O", "2i", 0.0599, 0.666, 0.8746], ["O", "2i", 0.1588, 0.7327, 0.1318], ["O", "2i", 0.188, 0.1212, 0.391], ["O", "2i", 0.2275, 0.7325, 0.4063], ["O", "2i", 0.2397, 0.1199, 0.0696], ["O", "2i", 0.2637, 0.3305, 0.4753], ["O", "2i", 0.296, 0.0213, 0.8304], ["O", "2i", 0.3393, 0.3678, 0.1011], ["O", "2i", 0.3261, 0.4351, 0.7103], ["O", "2i", 0.4218, 0.8292, 0.626]], "relaxed_in": "r²SCAN+U+rVV10 (U = 2.4 eV on Ni)", "starting_structure": "a calculated one from the Materials Project"}, "ground_state": {"method": "r²SCAN+U+rVV10", "program": "our DFT code", "energy_above_hull_meV_per_atom": 0, "magnetic_order": "ferromagnetic", "kind_of_order_is_decided_in_this_method": false}, "notes_on_the_results": {"notes": ["The remaining notes are on the crystal's structure and ground state.", "The magnetic order is undecided, since the lowest states are too close to rank with confidence.", "The gap depends on the order: in r²SCAN+U+rVV10 and on the same k-points, another state, with opposed spins and no net moment, has a gap that is 0.10 eV wider."]}, "run_times": {"this_property": ["Our DFT code, r²SCAN+U+rVV10 single point with density of states (42 atoms, 60 k-points, 594-point k-mesh for the density of states, spin-polarised): 3.1 min on 16 vCPUs (AMD EPYC)."]}}